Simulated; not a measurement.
{"formula": "Sr2Al2O5", "space_group": "Ima2", "property": "large polarons", "method": {"name": "r²SCAN, by Fröhlich's model and Feynman's solution of it, from the band masses, the Born charges and the vibrations at Γ", "program": "dft", "known_error": "In our tests on six simple semiconductors and halides, the electrons' coupling lay within 20% of the value that follows from measurements in five (listed by Devreese, arXiv:cond-mat/0004497) and was half of it in CuCl (whose measured phonon we took from memory), and holes, edges of d or f bands and compounds of Pb, Bi or Po weren't tested."}, "notes": ["Masses are in electron masses, at the polar phonons' energy from each band edge, and α is the Fröhlich coupling. The model leaves out short-range forces, which can trap a carrier whatever its α.", "The remaining notes are on the crystal's structure and ground state.", "The gap in r²SCAN is typically 20 to 30% too narrow, by our tests."], "caution": "Some of these results are doubtful; see the notes after them.", "values": {"electron_frohlich_coupling": 2.47, "electron_polaron_binding_meV": 163, "electron_polaron_mass_m_e": 0.81, "hole_frohlich_coupling": 5.17, "hole_polaron_binding_meV": 351, "hole_polaron_mass_m_e": null, "mean_longitudinal_polar_phonon_meV": 64}, "structure": {"cell": {"a": 14.867, "b": 5.547, "c": 5.423}, "sites": [["Sr", "8c", 0.1116, 0.0122, 0], ["Al", "4a", 0, 0, 0.4963], ["Al", "4b", 0.25, 0.572, 0.0237], ["O", "4b", 0.25, 0.6739, 0.33], ["O", "8c", 0.0072, 0.7478, 0.2474], ["O", "8c", 0.1414, 0.0489, 0.4858]], "relaxed_in": "r²SCAN", "starting_structure": "a calculated one from the Alexandria database"}, "ground_state": {"method": "r²SCAN", "program": "dft", "energy_above_hull_meV_per_atom": 52, "magnetic_order": "none"}, "notes_on_the_results": {"notes": ["ε∞ is 3.29 and ε₀ is 14.6, and 1/ε∞ − 1/ε₀, as a mean over directions, is 0.233. The longitudinal polar modes that screen most lie between 27 and 110 meV. One mean stands for them only roughly.", "Electrons, at Γ: the conductivity mass is 0.50, and α uses ⟨√m⟩² = 0.50. Summed over the polar modes, α is 2.47, and with a mean phonon of 64 meV the length √(ħ/2mω) is 11.0 Å. The polaron is bound by 163 meV, and its mass is 0.81.", "Holes, at Γ: the conductivity mass is 1.5, and α uses ⟨√m⟩² = 2.1. Summed over the polar modes, α is 5.17, and with a mean phonon of 63 meV the length √(ħ/2mω) is 5.4 Å. The polaron is bound by 351 meV, and its mass is 25. With the band's anisotropy, the coupling is taken to add to the polaron's mass as α = 7.15 would in a round band. By direction and band, the masses run from about 0.83 to 22 or more, so one mass stands for them only roughly. The polaron's mass counts as no value, since at so strong a coupling it rises steeply with any error in α, and the carrier may trap itself."]}, "run_times": {"this_property": ["r²SCAN DFPT Γ-point phonons, permittivity and Born charges with their ground state (18 atoms, 36 k-points, further k-points of its own for the field's response): 77 s on 4 vCPUs (AMD EPYC).", "r²SCAN single point with band energies (18 atoms, 36 k-points, bands at 56 k-points): 9 s on 16 vCPUs (AMD EPYC).", "Together these used 7.5 vCPU-minutes."]}}